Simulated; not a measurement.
{"formula": "Cs2Ba3(P2O7)2", "space_group": "P2_12_12_1", "property": "relaxed structure and ground state", "method": {"name": "optB88-vdW", "program": "VASP 6.6.1", "in_general": "The crystal is relaxed with density functional theory in VASP, a plane-wave PAW code, using optB88-vdW, a nonlocal van der Waals functional, with spin. DFT starts from a learned potential's guess (PET-MAD or PET-OMat) where that lies near the starting structure, and from the starting structure too where the guess goes far. A few collinear magnetic orders are tried wherever a moment survives, and the relaxation keeps the starting symmetry unless such an order lowers it. All this is at 0 K, for perfectly ordered crystals, without zero-point energy, spin–orbit coupling or a Hubbard U. VASP gives the energies, forces and stresses, and our own optimiser moves the atoms and the cell, with the stress corrected for the finite cutoff."}, "values": {"volume_Å3_per_atom": 17.65, "density_g_per_cm3": 4.19, "formation_energy_eV_per_atom": -2.808, "band_gap_eV": 4.9, "least_direct_gap_eV": 4.9, "magnetic_order": "none"}, "structure": {"cell": {"a": 9.024, "b": 9.584, "c": 18.781}, "sites": [["Cs", "4a", 0.0828, 0.193, 0.1273], ["Cs", "4a", 0.2304, 0.6661, 0.8294], ["Ba", "4a", 0.0617, 0.0287, 0.5087], ["Ba", "4a", 0.0852, 0.143, 0.8854], ["Ba", "4a", 0.2516, 0.6657, 0.1636], ["P", "4a", 0.0239, 0.8729, 0.0113], ["P", "4a", 0.1045, 0.955, 0.7135], ["P", "4a", 0.1181, 0.9554, 0.2951], ["P", "4a", 0.2132, 0.5927, 0.4932], ["O", "4a", 0.006, 0.4812, 0.7255], ["O", "4a", 0.0257, 0.3089, 0.5598], ["O", "4a", 0.0383, 0.4863, 0.2312], ["O", "4a", 0.0494, 0.762, 0.0684], ["O", "4a", 0.0888, 0.8112, 0.6799], ["O", "4a", 0.1126, 0.0742, 0.6591], ["O", "4a", 0.1126, 0.7194, 0.504], ["O", "4a", 0.1158, 0.4648, 0.4572], ["O", "4a", 0.1446, 0.9951, 0.3734], ["O", "4a", 0.1492, 0.9794, 0.0031], ["O", "4a", 0.1682, 0.3875, 0.9356], ["O", "4a", 0.1772, 0.8074, 0.2809], ["O", "4a", 0.2216, 0.4631, 0.0629], ["O", "4a", 0.2282, 0.0604, 0.2499]], "relaxed_in": "optB88-vdW", "starting_structure": "a measured one from the Crystallography Open Database", "before_relaxation": {"space_group": "P2_12_12_1", "cell": {"a": 9.017, "b": 9.606, "c": 18.689}, "sites": [["Cs", "4a", 0.0827, 0.1917, 0.1283], ["Cs", "4a", 0.2325, 0.6683, 0.8304], ["Ba", "4a", 0.0671, 0.0263, 0.5092], ["Ba", "4a", 0.0837, 0.147, 0.8845], ["Ba", "4a", 0.2485, 0.6662, 0.163], ["P", "4a", 0.0193, 0.8733, 0.0101], ["P", "4a", 0.1033, 0.9589, 0.7141], ["P", "4a", 0.1192, 0.9559, 0.2944], ["P", "4a", 0.2122, 0.5924, 0.4945], ["O", "4a", 0.0076, 0.4829, 0.7265], ["O", "4a", 0.0327, 0.3072, 0.5587], ["O", "4a", 0.0329, 0.4915, 0.2318], ["O", "4a", 0.0467, 0.7639, 0.0676], ["O", "4a", 0.0872, 0.817, 0.68], ["O", "4a", 0.1141, 0.0754, 0.6603], ["O", "4a", 0.1149, 0.7193, 0.5041], ["O", "4a", 0.1158, 0.4661, 0.4591], ["O", "4a", 0.1437, 0.9924, 0.3729], ["O", "4a", 0.1456, 0.9754, 0.0007], ["O", "4a", 0.1679, 0.3882, 0.9384], ["O", "4a", 0.1747, 0.8087, 0.2803], ["O", "4a", 0.225, 0.4612, 0.0643], ["O", "4a", 0.2344, 0.0559, 0.2519]]}}, "measured": ["The calculation began from the structure of COD 7037898 (Li et al., Dalton Transactions, 2016, doi:10.1039/c5dt05026j)."], "notes_on_the_results": {"notes": ["Relaxed Cs₂Ba₃(P₂O₇)₂: space group P2_12_12_1, 92 atoms in the primitive cell, 17.65 Å³ per atom, 4.19 g/cm³", "Neighbours: Cs1 has 11 O at 2.94 to 3.69 Å and 6 P at 3.43 to 3.90 Å [2 more O at 3.80 to 4.00 Å]. Cs2 has 10 O at 3.04 to 3.54 Å [1 more O at 3.84 Å]. Ba1 has 8 O at 2.61 to 3.00 Å. Ba2 and Ba3 have 7 O at 2.56 to 2.95 Å [more O from 3.51 Å]. P1, P2 and P4 have 4 O at 1.52 to 1.66 Å. P3 has 4 O (1 at 1.52, 2 at 1.54 and 1 at 1.65 Å) and 1 Cs at 3.43 Å. O1, O2, O4, O6, O10 and O11 have 1 P at 1.53 to 1.54 Å, 2 Ba at 2.61 to 2.89 Å and 1 Cs at 3.16 to 3.53 Å. O3 has 1 P at 1.52 Å, 1 Ba at 2.88 Å and 3 Cs (1 at 3.15, 1 at 3.44 and 1 at 3.49 Å). O5 has 1 P at 1.52 Å, 1 Ba at 2.56 Å and 2 Cs at 3.12 and 3.38 Å. O7 has 1 P at 1.53 Å, 2 Ba at 2.83 and 3.00 Å and 2 Cs at 3.04 and 3.69 Å. O8 and O14 have 2 P at 1.65 to 1.66 Å (131 to 135° apart) and 2 Cs at 2.94 to 3.24 Å. O9 has 1 P at 1.54 Å, 2 Ba at 2.67 and 2.78 Å and 2 Cs at 3.54 and 3.55 Å. O12 and O13 have 1 P at 1.53 to 1.54 Å, 2 Ba at 2.67 to 2.96 Å and 1 Cs at 3.11 to 3.12 Å. The shortest Ba–P distance is 3.31 Å.", "Formation energy: −2.808 eV per atom, from bcc Cs (space group Im-3m), bcc Ba (space group Im-3m), black P (space group Cmce; measured enthalpies usually start from red P or else from white P, which lies higher) and O₂ molecules.", "Magnetism: no moments survive from a start with parallel spins.", "Band gap (optB88-vdW): 4.90 eV, direct, at Γ."]}, "run_times": {"this_calculation": ["The learned potential PET-MAD, first guess at the structure, which DFT may not use (92 atoms): 31 s on 4 vCPUs (AMD EPYC).", "VASP, optB88-vdW single point, 2 runs (92 atoms): 27 min (4 k-points, spin-polarised, light settings) and 45 min (18 k-points) on 32 vCPUs (Intel Xeon).", "The learned potential PET-OMat, finite-difference Hessian to precondition DFT's relaxation (92 atoms): 42 s on 4 vCPUs (AMD EPYC).", "VASP, optB88-vdW relaxation (92 atoms, 4 k-points, 4 steps): 61 min on 32 vCPUs (AMD EPYC).", "VASP, optB88-vdW single point with band energies (92 atoms, 8 k-points, bands at 32 k-points): 1.8 h on 32 vCPUs (AMD EPYC).", "Together these used 130 vCPU-hours."]}}